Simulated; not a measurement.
{"formula": "Ti3MoC4", "space_group": "I4/mmm", "property": "relaxed structure and formation energy", "method": {"name": "r²SCAN", "program": "dft", "known_error": "On alloys and other crystals with few anions or none in our tests, it missed measured formation enthalpies by 0.05 eV per atom and volumes by 1.5% on average. Its competing phases and elements may have used any of our builds. Put on one zero, their energies agreed within 0.13 meV per atom in nine of ten, but about one magnetic run in fifty ended in another state."}, "notes": ["A learned potential took the relaxation's first steps, and DFT finished it. No distortion of lower symmetry was looked for, except any that an order of spins or orbitals brings, so the crystal may be unstable against one.", "The hull is built from a list of measured and predicted phases of these elements, in the same method. Most of those were relaxed by a learned potential and then loosely by DFT, which in a few left the potential's cell as it was.", "In our tests the cohesive energies of 22 transition metals missed by 0.4 eV per atom on average, and a compound carries its elements' errors in proportion.", "The states at the Fermi level are averaged over about 0.1 eV.", "A label such as Ti1 counts that element's sites, in the structure's order.", "The formation energy is relative to ω-Ti (lower in r²SCAN than its usual form), bcc Mo and graphite.", "Our list of phases has no other structure of this formula, so none was compared."], "structure": {"cell": {"a": 4.319, "c": 8.671}, "sites": [["Ti", "2a", 0, 0, 0], ["Ti", "4d", 0, 0.5, 0.25], ["Mo", "2b", 0, 0, 0.5], ["C", "4c", 0, 0.5, 0], ["C", "4e", 0, 0, 0.2469]], "relaxed_in": "r²SCAN", "before_relaxation": {"source": "a calculated one from the Alexandria database", "space_group": "I4/mmm", "cell": {"a": 4.338, "c": 8.675}, "sites": [["Ti", "2a", 0, 0, 0], ["Ti", "4d", 0, 0.5, 0.25], ["Mo", "2b", 0, 0, 0.5], ["C", "4c", 0, 0.5, 0], ["C", "4e", 0, 0, 0.2471]]}}, "values": {"formation_energy_eV_per_atom": -0.774, "energy_above_hull_meV_per_atom": 42, "cohesive_energy_eV_per_atom": 7.04, "band_gap_eV": 0.0, "states_at_fermi_level_per_eV_per_atom": 0.28, "unenhanced_sommerfeld_coefficient_mJ_per_K2_per_mol_of_atoms": 0.66, "density_g_per_cm3": 5.91, "volume_Å3_per_atom": 10.11, "magnetic_order": "none", "dimensions_of_bonding": 3, "is_polar": false, "nearest_neighbours_Å": {"Ti–C": 2.14, "Mo–C": 2.16}, "neighbours": {"Ti1": "6 C (2 at 2.14 and 4 at 2.16 Å), 4 Mo at 3.05 Å and 8 Ti at 3.06 Å [TiC₆ octahedron]", "Ti2": "6 C (4 at 2.16 and 2 at 2.17 Å), 8 Ti (4 at 3.05 and 4 at 3.06 Å) and 4 Mo at 3.06 Å [TiC₆ octahedron]", "Mo": "6 C (4 at 2.16 and 2 at 2.19 Å) and 12 Ti (4 at 3.05 and 8 at 3.06 Å) [MoC₆ octahedron]", "C1": "4 Ti (2 at 2.16 and 2 at 2.17 Å) and 2 Mo at 2.16 Å", "C2": "5 Ti (1 at 2.14 and 4 at 2.16 Å) and 1 Mo at 2.19 Å"}, "lowest_mixture_of_other_formulas": [{"formula": "Ti2MoC3", "space_group": "P6_3/mmc", "share_of_atoms": 0.75, "formation_energy_eV_per_atom": -0.761, "structure_is_from": "our own calculations"}, {"formula": "TiC", "space_group": "Fm-3m", "share_of_atoms": 0.25, "formation_energy_eV_per_atom": -0.98, "structure_is_from": "the Materials Project"}], "energy_above_that_mixture_meV_per_atom": 42}, "notes_on_the_results": {"notes": ["Through its 6 C, Ti1 shares edges with 8 Ti and 4 Mo, and corners with 4 Ti (Ti–C–Ti 180°) and 2 Mo. Through its 6 C, Ti2 shares edges with 8 Ti and 4 Mo, and corners with 6 Ti (Ti–C–Ti 179 to 180°). Through its 6 C, Mo shares edges with 12 Ti, and corners with 2 Ti and 4 Mo (Mo–C–Mo 180°).", "The relaxed crystal is itself among the listed phases, one from Alexandria.", "No lower state came from starting with parallel or opposed spins."]}, "run_times": {"relaxation_and_ground_state": ["The learned potential PET-MAD, first guess at the structure, which DFT may not use (8 atoms): 14 s on 4 vCPUs (AMD EPYC).", "r²SCAN single point, 10 runs: from 6 s (8 atoms, 400 k-points, light settings) to 17 s (16 atoms, 196 k-points, spin-polarised, light settings) on 4 vCPUs (AMD EPYC), summing to 85 s.", "r²SCAN single point, 2 runs (16 atoms, spin-polarised, light settings): 9 s (216 k-points) and 10 s (256 k-points) on 16 vCPUs (AMD EPYC).", "r²SCAN relaxation (8 atoms, 432 k-points, 5 steps): 11 s on 4 vCPUs (AMD EPYC).", "r²SCAN single point with band energies (8 atoms, 600 k-points, bands at 307 k-points): 9 s on 16 vCPUs (AMD EPYC).", "Together these used 15 vCPU-minutes."]}}